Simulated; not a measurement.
{"formula": "CuMnO2", "space_group": "C2/m", "property": "relaxed structure and ground state", "method": {"name": "rVV10", "program": "VASP 6.6.1", "in_general": "The crystal is relaxed with density functional theory in VASP, a plane-wave PAW code, using rVV10, a nonlocal van der Waals functional, with spin. DFT starts from a learned potential's guess (PET-MAD or PET-OMat) where that lies near the starting structure, and from the starting structure too where the guess goes far. A few collinear magnetic orders are tried wherever a moment survives, and the relaxation keeps the starting symmetry unless such an order lowers it. All this is at 0 K, for perfectly ordered crystals, without zero-point energy, spin–orbit coupling or a Hubbard U. VASP gives the energies, forces and stresses, and our own optimiser moves the atoms and the cell, with the stress corrected for the finite cutoff.", "caveats": ["This functional's exchange is a GGA's, which makes a magnetic insulator's gap far too narrow, or closes it. In our test rev-vdW-DF2 gave NiCl₂ 1.0 eV, where HSE06 gave 4.2."]}, "notes": ["This functional's exchange is a GGA's, which makes a magnetic insulator's gap far too narrow, or closes it. In our test rev-vdW-DF2 gave NiCl₂ 1.0 eV, where HSE06 gave 4.2."], "values": {"volume_Å3_per_atom": 11.84, "density_g_per_cm3": 5.28, "formation_energy_eV_per_atom": -1.372, "band_gap_eV": 0.59, "least_direct_gap_eV": 0.82, "magnetic_order": "antiferromagnetic", "net_spin_moment_μB_per_formula_unit": 0.0, "largest_atomic_spin_moment_μB": 3.09}, "structure": {"cell": {"a": 5.656, "b": 2.896, "c": 5.956, "beta": 103.92}, "sites": [["Cu", "2a", 0, 0, 0], ["Mn", "2d", 0, 0.5, 0.5], ["O", "4i", 0.0917, 0, 0.3204]], "relaxed_in": "rVV10", "starting_structure": "a calculated one from the Materials Project", "before_relaxation": {"space_group": "C2/m", "cell": {"a": 5.575, "b": 2.893, "c": 5.875, "beta": 103.97}, "sites": [["Cu", "2a", 0, 0, 0], ["Mn", "2d", 0, 0.5, 0.5], ["O", "4i", 0.095, 0, 0.32]]}}, "notes_on_the_results": {"notes": ["Relaxed CuMnO₂: space group C2/m, 4 atoms in the primitive cell, 11.84 Å³ per atom, 5.28 g/cm³", "Neighbours: Cu has 2 O at 1.85 Å (180° apart) and 2 Cu at 2.90 Å. Mn has 6 O (4 at 1.94 and 2 at 2.30 Å) [MnO₆ octahedron, uneven bonds, angles 83 to 97°]. O has 1 Cu at 1.85 Å and 3 Mn (2 at 1.94 and 1 at 2.30 Å). The shortest Mn–Mn distance is 2.90 Å and Cu–Mn 3.31 Å.", "Formation energy: −1.372 eV per atom, from fcc Cu (space group Fm-3m), antiferromagnetic γ-Mn (space group I4/mmm, not its usual form) and O₂ molecules.", "Magnetism: antiferromagnetic, with no net moment. Spins are opposed in all of the Mn–Mn pairs at 2.90 Å and in half at 3.18 Å. The spins form alternating (110) layers, 2.6 Å apart. The moments within atomic spheres, whose radii are about 0.4 of each atom's shortest bond and so grow with it, are Mn ±3.09, O ±0.04 μB.", "This is the lowest state found from nine collinear starts. On the structure relaxed from parallel spins, rougher runs with fewer k-points give the states these energies in meV per Mn, by the share of Mn–Mn pairs that are opposed: this order (all at 2.92 Å, half at 3.19 Å, all at 5.68 Å and none at 5.94 Å), −86; all at 2.92 Å, half at 3.19 Å, all at 5.68 Å and all at 5.94 Å, −85; all at 2.92 Å, half at 3.19 Å, none at 5.68 Å and none at 5.94 Å, −84; all at 2.92 Å, half at 3.19 Å, none at 5.68 Å and all at 5.94 Å, −82; parallel, 0. With each relaxed and with the full k-points, this state lies 93 meV per Mn below parallel spins. The list leaves out further states, from −37 up.", "This order strains the crystal by up to 0.4%, which is averaged out in the structure above.", "Band gap (rVV10): 0.59 eV, indirect. The least direct gap is 0.82 eV. That is in the zone of the magnetic cell, which is twice as large as the crystal's primitive cell and folds its bands."]}, "run_times": {"this_calculation": ["VASP, rVV10 single point, 13 runs (spin-polarised): from 25 s (4 atoms, 108 k-points, light settings) to 2.2 min (8 atoms, 224 k-points) on 16 vCPUs, summing to 14 min.", "VASP, rVV10 single point, 3 runs (16 atoms, spin-polarised, light settings): from 1.7 min (48 k-points) to 1.9 min (60 k-points) on 32 vCPUs, summing to 5.5 min.", "The learned potential PET-OMat, finite-difference Hessian to precondition DFT's relaxation, 4 runs: from 8 s to 10 s (both of those: 8 atoms) on 4 vCPUs, summing to 36 s.", "VASP, rVV10 relaxation, 4 runs (spin-polarised): from 4.8 min (4 atoms, 400 k-points, 4 steps) to 15 min (4 atoms, 2,400 k-points, 3 steps) on 16 vCPUs, summing to 32 min.", "VASP, rVV10 single point with band energies (8 atoms, 224 k-points, bands at 828 k-points, spin-polarised): 8.7 min on 16 vCPUs (Intel Xeon).", "Together these used 18 vCPU-hours."]}}